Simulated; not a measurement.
{"formula": "PtOF2", "space_group": "Pca2_1", "property": "second-order optical susceptibility", "method": {"name": "r²SCAN perturbation theory to third order, for the electrons at low frequency with the ions held, on the structure from r²SCAN+rVV10", "program": "The DFT code, with our own scripts for the figures over directions", "known_error": "In our tests on CdTe, ZnGeP₂, GaAs and ZnO, whose gaps in r²SCAN are under 1.5 eV, the largest entries were 1.2, 1.2, 1.35 and 3.2 times those measured with infrared light (ZnO's by Zu et al., arXiv:2304.14532), and a smaller entry was far rougher."}, "notes": ["The response has local fields but no excitons, and keeps r²SCAN's own gap, which is about 1.0 eV on its k-mesh, though a mesh can miss the band edges.", "d is half of χ⁽²⁾, in Voigt's notation with x, y and z along a, b and c. Symmetry, and Kleinman's at low frequency, gives the entries that aren't listed, and all change sign in the inverted crystal.", "A powder's d is Kurtz and Perry's root mean square over orientations, which ignores phase matching. The largest d is a size, without its sign.", "Miller's ratio is the powder's d over the cube of the mean linear susceptibility.", "The values leave out spin–orbit coupling.", "The remaining notes are on the crystal's structure and ground state.", "With spin–orbit coupling a gap in r²SCAN+rVV10 is usually too narrow, so it needn't be nearer the real one than the gap without."], "caution": "The crystal's structure or ground state is in some doubt; see the notes after the results.", "values": {"powder_d_pm_per_V": 17.6, "largest_d_with_pump_and_harmonic_polarised_alike_pm_per_V": 31.7, "light_polarised_for_that_d": "at θ = 53° from z and φ = 0° from x", "d_pm_per_V": {"d31": -26.4, "d33": -5.78, "d32": 5.46}, "refractive_indices_for_light_polarised": {"along a": 2.557, "along b": 1.98, "along c": 2.537}, "miller_ratio_pm_per_V": 0.177}, "structure": {"cell": {"a": 4.895, "b": 7.478, "c": 4.938}, "sites": [["Pt", "4a", 0.007, 0.1625, 0], ["O", "4a", 0.1461, 0.0721, 0.3508], ["F", "4a", 0.1541, 0.3816, 0.1218], ["F", "4a", 0.1644, 0.7339, 0.1675]], "relaxed_in": "r²SCAN+rVV10", "starting_structure": "a calculated one from the Open Quantum Materials Database"}, "ground_state": {"method": "r²SCAN+rVV10", "program": "dft", "energy_above_hull_meV_per_atom": 40, "magnetic_order": "none"}, "notes_on_the_results": {"notes": ["The remaining notes are on the crystal's structure and ground state.", "In our tests on compounds of Rh, Ir, Pd, Pt or Au with oxygen or a halogen, so narrow a gap in r²SCAN+rVV10 was typically 45 to 65% narrower than HSE06's, which may itself be too wide."]}, "run_times": {"this_property": ["r²SCAN DFPT Raman tensors and χ⁽²⁾ with their ground state (16 atoms, 75 k-points, 144-point k-mesh for the density and further k-points of its own for the field's response): 4.6 min on 16 vCPUs (Intel Xeon)."]}}